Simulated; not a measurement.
{"formula": "TiO2", "space_group": "I4_1/amd", "property": "Seebeck coefficient against doping and temperature", "of": {"carriers": "holes"}, "method": {"name": "Boltzmann equation at a constant relaxation time, on HSE06's bands with spin–orbit coupling, as our own script fitted them to its levels and r²SCAN's", "program": "The DFT code and BoltzTraP2 26.3.1", "known_error": "In our only tests with gaps over 1 eV in r²SCAN, on three oxides and TiCoSb, whose gaps reach 2.2 eV, it fell short of all 14 measured coefficients, typically by a third."}, "notes": ["BoltzTraP2 interpolated the bands from 228 k-points that symmetry leaves distinct, and misses further points near the edges by about 3 meV.", "Each mass is that of one parabolic band with as many holes and the same conductivity or Seebeck coefficient.", "The values without an axis are for grains of all orientations side by side.", "While one sign of carrier conducts, the coefficient depends on how the relaxation time changes with energy, and not on its length. The second set of values has scattering in proportion to the density of states, which in doped crystals missed measurements by more, nearly always falling short, and sometimes had the wrong sign.", "Doping only moves the Fermi level in the static crystal's bands, which is crude at 10²¹ per cm³. Phonon drag and polarons are left out, and whether the crystal can be so doped or so heated isn't calculated.", "The remaining notes are on the crystal's structure and ground state.", "The gap in r²SCAN is typically 20 to 30% too narrow, by our tests."], "caution": "Some of these results are doubtful; see the notes after them.", "structure": {"origin_choice": 2, "cell": {"a": 3.778, "c": 9.584}, "sites": [["Ti", "4a", 0, 0.75, 0.125], ["O", "8e", 0, 0.25, 0.0823]], "relaxed_in": "r²SCAN", "starting_structure": "a measured one from the Crystallography Open Database"}, "values": {"net_doping_per_cm3": [1e+18, 1e+19, 1e+20, 1e+21], "seebeck_coefficient_microvolt_per_K": {"300 K": [671, 473, 278, 119], "600 K": [783, 585, 389, 207], "900 K": [848, 649, 452, 261]}, "seebeck_coefficient_with_scattering_by_density_of_states_microvolt_per_K": {"300 K": [612, 414, 220, 62], "600 K": [708, 510, 313, 135], "900 K": [774, 576, 379, 193]}, "seebeck_coefficient_by_axis_microvolt_per_K": {"a": {"300 K": [677, 479, 286, 135], "600 K": [808, 610, 414, 233], "900 K": [871, 673, 475, 283]}, "c": {"300 K": [663, 465, 270, 98], "600 K": [744, 546, 348, 159], "900 K": [794, 596, 398, 206]}}, "conductivity_over_relaxation_time_1e18_per_ohm_m_s": {"300 K": [0.017, 0.17, 1.7, 15], "600 K": [0.014, 0.14, 1.4, 13], "900 K": [0.013, 0.13, 1.3, 12]}, "conductivity_over_relaxation_time_by_axis_1e18_per_ohm_m_s": {"a": {"300 K": [0.014, 0.14, 1.3, 12], "600 K": [0.013, 0.13, 1.3, 13], "900 K": [0.013, 0.13, 1.3, 13]}, "c": {"300 K": [0.023, 0.23, 2.3, 19], "600 K": [0.017, 0.17, 1.6, 14], "900 K": [0.012, 0.12, 1.2, 10]}}, "fermi_level_below_the_valence_band_top_eV": {"300 K": [-0.14, -0.08, -0.02, 0.07], "600 K": [-0.34, -0.22, -0.1, 0.04], "900 K": [-0.57, -0.39, -0.21, -0.02]}, "conductivity_mass_in_electron_masses": {"300 K": [1.7, 1.7, 1.7, 1.9], "600 K": [2.0, 2.0, 2.0, 2.1], "900 K": [2.2, 2.2, 2.2, 2.3]}, "seebeck_mass_in_electron_masses": {"300 K": [3.9, 3.9, 4.0, 4.5], "600 K": [4.7, 4.7, 4.8, 5.1], "900 K": [5.2, 5.2, 5.2, 5.3]}, "highest_power_factor_over_relaxation_time_1e10_W_per_m_K2_s": {"300 K": 21, "600 K": 57, "900 K": 84}, "doping_at_that_power_factor_per_cm3": {"300 K": 1e+21, "600 K": 1e+21, "900 K": 1e+21}, "seebeck_coefficient_at_that_power_factor_microvolt_per_K": {"300 K": 119, "600 K": 207, "900 K": 261}, "gap_of_these_bands_eV": 3.64}, "ground_state": {"method": "r²SCAN", "program": "dft", "energy_above_hull_meV_per_atom": 0, "magnetic_order": "none"}, "notes_on_the_results": {"notes": ["The bands are r²SCAN's, corrected by a fit to HSE06's own levels at 60 k-points. Near the edges the fit misses a point that is left out of it by about 1 meV, on average.", "The bands have a gap of 3.64 eV, against a gap of 2.53 eV in r²SCAN with spin–orbit coupling.", "Within 0.3 eV of their top, the valence bands have maxima at a point near k = (0.43, 0.43, 0) (4 valleys) and at the zone-boundary point k = (0, 0, 1) (one valley, shared by 2 bands, 0.11 eV lower). Here k is in the reciprocal axes of the conventional cell. Valleys with a barrier of under 15 meV between them count as one.", "The highest power factor is sought among the dopings of 10¹⁷ to 10²¹ per cm³ that give the coefficient the carriers' own sign, and leave the Fermi level within 0.5 eV of the gap. At 300, 600 and 900 K it is still rising at one of those limits."]}, "run_times": {"this_property": ["r²SCAN+SOC single point with band energies, 5 runs (6 atoms, 147 k-points): from 15 s (bands at 19 k-points) to 36 s (bands at 65 k-points) on 4 vCPUs, summing to 1.9 min.", "r²SCAN+SOC single point with band energies (6 atoms, 147 k-points, bands at 134 k-points): 15 s on 16 vCPUs (AMD EPYC).", "Gaussian-process model of a hybrid's correction to the bands, 3 runs: 2 s each on 4 vCPUs (AMD EPYC), summing to 6 s.", "HSE06+SOC single point with band energies, 2 runs (6 atoms, 75 k-points, light settings): 3.8 min (bands at 20 k-points) and 4.4 min (bands at 28 k-points) on 16 vCPUs.", "BoltzTraP2, band interpolation and Boltzmann transport (6 atoms, 8 bands, 228 irreducible k-points): 12 s on 4 vCPUs (AMD EPYC).", "BoltzTraP2, band interpolation and search for valleys (6 atoms, 8 bands, 228 irreducible k-points): 6 s on 4 vCPUs (AMD EPYC).", "Together these used 2.4 vCPU-hours."]}}